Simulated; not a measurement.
{"formula": "BaClF", "space_group": "P4/nmm", "property": "the elastic constants, and the bulk, shear and Young's moduli, in HSE06", "method": {"name": "small strains in HSE06, starting from the crystal as relaxed in HSE06", "program": "dft", "run_in": "HSE06", "as_run": ["The DFT code strained the relaxed crystal in HSE06. Its stresses are corrected for a coarse k-mesh by runs of r²SCAN."], "in_general": "The crystal is relaxed in HSE06, with D3 dispersion if its ground state is in HSE06+D3 or has layers, chains or molecules, and strained slightly along each independent direction, in its magnetic order. Each cell's atoms are relaxed on a coarse k-mesh, and r²SCAN's change of stress on a fine one corrects for that, except in magnetic, correlated or nearly gapless insulators. The moduli are Hill's means at 0 K. The DFT code relaxes the crystal and each strained cell's atoms, and gives the stresses. Our own scripts combine them and fit the constants."}, "notes": ["The DFT code strained the relaxed crystal in HSE06. Its stresses are corrected for a coarse k-mesh by runs of r²SCAN."], "structure": {"origin_choice": 2, "cell": {"a": 4.411, "c": 7.272}, "sites": [["Ba", "2c", 0.25, 0.25, 0.2035], ["Cl", "2c", 0.25, 0.25, 0.6476], ["F", "2a", 0.75, 0.25, 0]], "relaxed_in": "HSE06", "starting_structure": "a measured one from the Crystallography Open Database"}, "values": {"bulk_modulus_in_HSE06_in_GPa": 43, "shear_modulus_in_HSE06_in_GPa": 19, "Young's_modulus_in_HSE06_in_GPa": 51}, "notes_on_the_results": {"notes": ["Elastic constants in GPa (atoms relaxed under strains of about 1%, x along a and y in the plane of a and b): C₁₁ = 72.3, C₁₂ = 23.4, C₁₃ = 34.3, C₃₃ = 61.2, C₄₄ = 19.6, C₆₆ = 21.8.", "A polycrystal, by Hill's mean: bulk modulus 43.3 GPa, shear modulus 19.4 GPa, Young's modulus 50.6 GPa, Poisson's ratio 0.31.", "Held at HSE06's lattice and not its own, and with its atoms relaxed, r²SCAN gives a bulk modulus of 44.9 GPa and a shear modulus of 20.5 GPa."]}, "run_times": {"this_calculation": ["r²SCAN relaxation in a fixed cell for the elastic constants, 5 runs (6 atoms, 128 k-points): from 13 s (4 steps) to 28 s (5 steps) on 4 vCPUs, summing to 1.8 min.", "HSE06 relaxation in a fixed cell for the elastic constants, 4 runs (6 atoms, 32 k-points): from 19 s (3 steps) to 51 s (4 steps) on 16 vCPUs (AMD EPYC), summing to 2.0 min.", "r²SCAN single point for the elastic constants, 8 runs (6 atoms): from 2 s (32 k-points) to 5 s (128 k-points) on 4 vCPUs (AMD EPYC), summing to 27 s.", "Together these used 41 vCPU-minutes."]}}